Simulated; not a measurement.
{"material": "GaAs/Zn₀.₂₅Cd₀.₇₅S on GaAs(110)", "family": "junctions between semiconductors of different families", "design": {"substrate": "GaAs", "face": "110", "first": "GaAs", "second": "Zn0.25Cd0.75S"}, "junction": "GaAs/Zn₀.₂₅Cd₀.₇₅S on GaAs(110)", "substrate": "GaAs", "face": "110", "method": "VASP. Each layer is strained to the substrate's lattice and relaxed in r²SCAN+rVV10. Its band edges are HSE06's, plus the shift that spin–orbit coupling gives the valence edge in r²SCAN. A superlattice of the two, relaxed in r²SCAN, lines them up. An alloy's conduction edge is the centre of its lowest unfolded valley. Its valence edge comes from the centre of its cell's three top levels, split again by the standard three-band formula, with its parents' calculated splitting under this strain and the cell's own strength of spin–orbit coupling.", "check_against_measurements": {"summary": "Against 14 measured junctions between families, the barrier for holes missed by 0.38 eV on average and by up to 0.75. Ten have germanium or its tin alloy as one side, six of them from one laboratory, and all ten steps came out too large in size. Only two join a III–V to a II–VI, and both came out about 0.2 eV too small. The other two, with silicon and copper chloride, came out 0.6 eV too small, and silicon-rich layers were left out of these rules after that was seen. Ten were measured on (001), where the offset depends on the interface's make-up, and all were calculated on (110). Barriers for electrons missed by 0.34 on average, their changes were no better than predicting none, and the gaps weren't scored.", "properties": {"barrier for holes": {"bar": "missed, with values 0.38 eV off on average against a bar of 0.34, though its error in a change is 0.17 where predicting no change has 0.49", "least_change_taken_as_resolved": "0.65 eV"}}, "failed": {"barrier for electrons": "an error in a change of 0.34 eV, against a bar of 0.17 and 0.33 for predicting no change"}}, "limits": "The atoms are at rest and the interfaces abrupt. Each layer is taken as coherent and uniform, whether or not it could be grown so. This method's gaps are mostly too small, by up to about 0.3 eV in cubic III–V compounds, 0.5 in cubic II–VI ones and 0.9 in ZnO, so it can close a narrow gap that is really open. Real interfaces between families mix and dope each other, which is left out. Against the centre of the top levels in cells of 256 atoms, in r²SCAN without spin–orbit coupling, an alloy's valence edge was mostly within 0.04 eV, but up to 0.12 too low in alloys of very unlike anions, whose highest, partly localised level lay up to 0.18 above it. The small cell also mixes the valleys, so the conduction edge can lie 0.3 eV above the cell's lowest level, and is then uncertain by about 0.1.", "definition": "A barrier is the step in energy that a carrier meets in passing from the first layer into the second, as the mean of the superlattice's two interfaces. For electrons it is the second layer's conduction edge less the first's, and for holes the first layer's valence edge less the second's.", "barriers_eV": {"HSE06": {"electrons": -0.422, "holes": 1.307}, "HSE06 with spin–orbit coupling": {"electrons": -0.422, "holes": 1.408}}, "alignment_as_calculated": "of type II, with electrons in the second layer and holes in the first, whose edges lie 0.88 eV apart, though its smaller barrier is near enough to zero for the method's error to change the type", "first_layer": {"material": "GaAs", "cell": "four atoms", "unstrained_a_by_Vegards_law_A": 5.651, "mean_strain_in_plane_percent": 0.0, "strain_along_growth_axis_percent": -0.0, "mean_tensile_stress_in_plane_GPa": -0.0, "mean_bond_lengths_A": {"Ga–As": 2.447}, "band_gap_eV": {"HSE06": 1.412, "HSE06 with spin–orbit coupling": 1.304}, "HSE06_valleys_above_conduction_edge_eV": {"Γ": [-0.0], "L": [0.35, 0.35, 0.35, 0.35], "Δ": [0.62, 0.62, 0.62], "X": [0.65, 0.65, 0.65]}, "r2SCAN_splitting_of_top_two_valence_bands_eV": 0.0, "structure_before_relaxing": {"cell_A": [[3.996, 0.0, 0.0], [0.0, 5.651, 0.0], [0.0, 0.0, 3.996]], "symbols": ["Ga", "As", "Ga", "As"], "positions_A": [[0.0, 0.0, 0.999], [0.0, 1.413, 2.997], [1.998, 2.826, 2.997], [1.998, 4.238, 0.999]]}, "structure_after_relaxing": {"cell_A": [[3.996, 0.0, 0.0], [0.0, 5.651, 0.0], [0.0, 0.0, 3.996]], "symbols": ["Ga", "As", "Ga", "As"], "positions_A": [[0.0, 0.0, 0.999], [0.0, 1.413, 2.997], [1.998, 2.826, 2.997], [1.998, 4.238, 0.999]]}}, "second_layer": {"material": "Zn0.25Cd0.75S", "cell": "one special quasirandom structure of 32 atoms", "unstrained_a_by_Vegards_law_A": 5.74, "mean_strain_in_plane_percent": -1.55, "strain_along_growth_axis_percent": 1.54, "mean_tensile_stress_in_plane_GPa": -1.4, "mean_bond_lengths_A": {"Cd–S": 2.521, "Zn–S": 2.343}, "band_gap_eV": {"HSE06": 2.297, "HSE06 with spin–orbit coupling": 2.29}, "HSE06_valleys_above_conduction_edge_eV": {"Γ": [0.0], "L": [1.9, 1.9, 1.68, 1.69], "X": [2.06, 2.06, 1.88], "Δ": [2.17, 2.17, 2.02]}, "splitting_of_top_two_valence_bands_from_its_parents_under_this_strain_eV": 0.039, "small_cells_own_highest_level_above_the_valence_edge_eV": 0.006, "structure_before_relaxing": {"cell_A": [[7.992, 0.0, 0.0], [0.0, 11.302, 0.0], [0.0, 0.0, 8.194]], "symbols": ["Zn", "S", "Zn", "S", "Cd", "S", "Cd", "S", "Cd", "S", "Zn", "S", "Cd", "S", "Cd", "S", "Cd", "S", "Zn", "S", "Cd", "S", "Cd", "S", "Cd", "S", "Cd", "S", "Cd", "S", "Cd", "S"], "positions_A": [[0.0, 0.0, 1.024], [0.0, 1.413, 3.073], [1.998, 2.826, 3.073], [1.998, 4.238, 1.024], [0.0, 0.0, 5.121], [0.0, 1.413, 7.17], [1.998, 2.826, 7.17], [1.998, 4.238, 5.121], [0.0, 5.651, 1.024], [0.0, 7.064, 3.073], [1.998, 8.476, 3.073], [1.998, 9.889, 1.024], [0.0, 5.651, 5.121], [0.0, 7.064, 7.17], [1.998, 8.476, 7.17], [1.998, 9.889, 5.121], [3.996, 0.0, 1.024], [3.996, 1.413, 3.073], [5.994, 2.826, 3.073], [5.994, 4.238, 1.024], [3.996, 0.0, 5.121], [3.996, 1.413, 7.17], [5.994, 2.826, 7.17], [5.994, 4.238, 5.121], [3.996, 5.651, 1.024], [3.996, 7.064, 3.073], [5.994, 8.476, 3.073], [5.994, 9.889, 1.024], [3.996, 5.651, 5.121], [3.996, 7.064, 7.17], [5.994, 8.476, 7.17], [5.994, 9.889, 5.121]]}, "structure_after_relaxing": {"cell_A": [[7.992, 0.0, 0.0], [0.0, 11.302, 0.0], [0.0, 0.0, 8.243]], "symbols": ["Zn", "S", "Zn", "S", "Cd", "S", "Cd", "S", "Cd", "S", "Zn", "S", "Cd", "S", "Cd", "S", "Cd", "S", "Zn", "S", "Cd", "S", "Cd", "S", "Cd", "S", "Cd", "S", "Cd", "S", "Cd", "S"], "positions_A": [[0.026, 0.046, 1.11], [-0.0, 1.49, 2.976], [1.973, 2.785, 3.063], [2.001, 4.107, 1.153], [0.031, 0.084, 5.092], [0.021, 1.255, 7.345], [1.971, 2.832, 7.225], [1.986, 4.066, 5.019], [0.018, 5.638, 1.095], [0.111, 7.154, 3.092], [1.972, 8.537, 3.071], [1.881, 9.907, 1.167], [0.016, 5.628, 5.086], [0.005, 6.979, 7.212], [1.981, 8.551, 7.244], [1.991, 9.802, 5.029], [3.965, 0.042, 1.099], [3.999, 1.595, 3.081], [6.02, 2.802, 3.064], [5.995, 4.138, 1.155], [3.961, 0.06, 5.07], [3.993, 1.363, 7.208], [6.036, 2.821, 7.227], [6.005, 4.098, 5.019], [3.981, 5.647, 1.087], [3.873, 7.186, 3.077], [6.003, 8.53, 3.075], [6.108, 10.013, 1.051], [3.977, 5.627, 5.076], [3.992, 7.01, 7.207], [6.012, 8.528, 7.254], [5.997, 9.91, 5.16]]}}, "superlattice_before_relaxing": {"cell_A": [[7.992, 0.0, 0.0], [0.0, 11.302, 0.0], [0.0, 0.0, 32.469]], "symbols": ["Ga", "As", "Ga", "As", "Ga", "As", "Ga", "As", "Ga", "As", "Ga", "As", "Ga", "As", "Ga", "As", "Ga", "As", "Ga", "As", "Ga", "As", "Ga", "As", "Ga", "As", "Ga", "As", "Ga", "As", "Ga", "As", "Ga", "As", "Ga", "As", "Ga", "As", "Ga", "As", "Ga", "As", "Ga", "As", "Ga", "As", "Ga", "As", "Ga", "As", "Ga", "As", "Ga", "As", "Ga", "As", "Ga", "As", "Ga", "As", "Ga", "As", "Ga", "As", "Zn", "S", "Zn", "S", "Cd", "S", "Cd", "S", "Cd", "S", "Zn", "S", "Cd", "S", "Cd", "S", "Cd", "S", "Zn", "S", "Cd", "S", "Cd", "S", "Cd", "S", "Cd", "S", "Cd", "S", "Cd", "S", "Zn", "S", "Zn", "S", "Cd", "S", "Cd", "S", "Cd", "S", "Zn", "S", "Cd", "S", "Cd", "S", "Cd", "S", "Zn", "S", "Cd", "S", "Cd", "S", "Cd", "S", "Cd", "S", "Cd", "S", "Cd", "S"], "positions_A": [[0.0, 0.0, 0.999], [0.0, 1.413, 2.997], [1.998, 2.826, 2.997], [1.998, 4.238, 0.999], [0.0, 0.0, 4.995], [0.0, 1.413, 6.993], [1.998, 2.826, 6.993], [1.998, 4.238, 4.995], [0.0, 0.0, 8.991], [0.0, 1.413, 10.989], [1.998, 2.826, 10.989], [1.998, 4.238, 8.991], [0.0, 0.0, 12.987], [0.0, 1.413, 14.984], [1.998, 2.826, 14.984], [1.998, 4.238, 12.987], [0.0, 5.651, 0.999], [0.0, 7.064, 2.997], [1.998, 8.476, 2.997], [1.998, 9.889, 0.999], [0.0, 5.651, 4.995], [0.0, 7.064, 6.993], [1.998, 8.476, 6.993], [1.998, 9.889, 4.995], [0.0, 5.651, 8.991], [0.0, 7.064, 10.989], [1.998, 8.476, 10.989], [1.998, 9.889, 8.991], [0.0, 5.651, 12.987], [0.0, 7.064, 14.984], [1.998, 8.476, 14.984], [1.998, 9.889, 12.987], [3.996, 0.0, 0.999], [3.996, 1.413, 2.997], [5.994, 2.826, 2.997], [5.994, 4.238, 0.999], [3.996, 0.0, 4.995], [3.996, 1.413, 6.993], [5.994, 2.826, 6.993], [5.994, 4.238, 4.995], [3.996, 0.0, 8.991], [3.996, 1.413, 10.989], [5.994, 2.826, 10.989], [5.994, 4.238, 8.991], [3.996, 0.0, 12.987], [3.996, 1.413, 14.984], [5.994, 2.826, 14.984], [5.994, 4.238, 12.987], [3.996, 5.651, 0.999], [3.996, 7.064, 2.997], [5.994, 8.476, 2.997], [5.994, 9.889, 0.999], [3.996, 5.651, 4.995], [3.996, 7.064, 6.993], [5.994, 8.476, 6.993], [5.994, 9.889, 4.995], [3.996, 5.651, 8.991], [3.996, 7.064, 10.989], [5.994, 8.476, 10.989], [5.994, 9.889, 8.991], [3.996, 5.651, 12.987], [3.996, 7.064, 14.984], [5.994, 8.476, 14.984], [5.994, 9.889, 12.987], [0.026, 0.046, 17.093], [-0.0, 1.49, 18.959], [1.973, 2.785, 19.047], [2.001, 4.107, 17.136], [0.031, 0.084, 21.076], [0.021, 1.255, 23.328], [1.971, 2.832, 23.208], [1.986, 4.066, 21.002], [0.018, 5.638, 17.079], [0.111, 7.154, 19.075], [1.972, 8.537, 19.054], [1.881, 9.907, 17.15], [0.016, 5.628, 21.069], [0.005, 6.979, 23.195], [1.981, 8.551, 23.227], [1.991, 9.802, 21.012], [3.965, 0.042, 17.083], [3.999, 1.595, 19.064], [6.02, 2.802, 19.048], [5.995, 4.138, 17.139], [3.961, 0.06, 21.053], [3.993, 1.363, 23.192], [6.036, 2.821, 23.211], [6.005, 4.098, 21.002], [3.981, 5.647, 17.071], [3.873, 7.186, 19.06], [6.003, 8.53, 19.058], [6.108, 10.013, 17.034], [3.977, 5.627, 21.059], [3.992, 7.01, 23.191], [6.012, 8.528, 23.238], [5.997, 9.91, 21.144], [0.026, 0.046, 25.336], [-0.0, 1.49, 27.202], [1.973, 2.785, 27.29], [2.001, 4.107, 25.379], [0.031, 0.084, 29.319], [0.021, 1.255, 31.571], [1.971, 2.832, 31.451], [1.986, 4.066, 29.245], [0.018, 5.638, 25.321], [0.111, 7.154, 27.318], [1.972, 8.537, 27.297], [1.881, 9.907, 25.393], [0.016, 5.628, 29.312], [0.005, 6.979, 31.438], [1.981, 8.551, 31.47], [1.991, 9.802, 29.255], [3.965, 0.042, 25.326], [3.999, 1.595, 27.307], [6.02, 2.802, 27.291], [5.995, 4.138, 25.382], [3.961, 0.06, 29.296], [3.993, 1.363, 31.435], [6.036, 2.821, 31.454], [6.005, 4.098, 29.245], [3.981, 5.647, 25.314], [3.873, 7.186, 27.303], [6.003, 8.53, 27.301], [6.108, 10.013, 25.277], [3.977, 5.627, 29.302], [3.992, 7.01, 31.434], [6.012, 8.528, 31.481], [5.997, 9.91, 29.386]]}, "superlattice_after_relaxing": {"cell_A": [[7.992, 0.0, 0.0], [0.0, 11.302, 0.0], [0.0, 0.0, 32.469]], "symbols": ["Ga", "As", "Ga", "As", "Ga", "As", "Ga", "As", "Ga", "As", "Ga", "As", "Ga", "As", "Ga", "As", "Ga", "As", "Ga", "As", "Ga", "As", "Ga", "As", "Ga", "As", "Ga", "As", "Ga", "As", "Ga", "As", "Ga", "As", "Ga", "As", "Ga", "As", "Ga", "As", "Ga", "As", "Ga", "As", "Ga", "As", "Ga", "As", "Ga", "As", "Ga", "As", "Ga", "As", "Ga", "As", "Ga", "As", "Ga", "As", "Ga", "As", "Ga", "As", "Zn", "S", "Zn", "S", "Cd", "S", "Cd", "S", "Cd", "S", "Zn", "S", "Cd", "S", "Cd", "S", "Cd", "S", "Zn", "S", "Cd", "S", "Cd", "S", "Cd", "S", "Cd", "S", "Cd", "S", "Cd", "S", "Zn", "S", "Zn", "S", "Cd", "S", "Cd", "S", "Cd", "S", "Zn", "S", "Cd", "S", "Cd", "S", "Cd", "S", "Zn", "S", "Cd", "S", "Cd", "S", "Cd", "S", "Cd", "S", "Cd", "S", "Cd", "S"], "positions_A": [[0.001, 0.083, 1.063], [0.001, 1.577, 3.004], [1.998, 2.989, 3.052], [1.997, 4.38, 1.065], [0.002, 0.157, 5.009], [0.002, 1.565, 7.017], [1.998, 2.98, 7.042], [1.998, 4.395, 5.048], [0.003, 0.157, 9.022], [0.004, 1.579, 11.018], [2.003, 2.992, 11.048], [1.999, 4.393, 9.037], [0.004, 0.16, 13.006], [0.016, 1.451, 15.062], [1.984, 2.868, 14.977], [1.996, 4.405, 13.063], [-0.002, 5.742, 1.076], [-0.002, 7.234, 3.011], [1.998, 8.641, 3.041], [1.999, 10.013, 1.036], [0.0, 5.806, 5.005], [0.0, 7.22, 7.004], [1.998, 8.633, 7.038], [1.999, 10.045, 5.04], [0.002, 5.803, 8.995], [0.002, 7.215, 10.986], [2.003, 8.621, 11.042], [2.001, 10.042, 9.042], [0.001, 5.818, 12.983], [-0.001, 7.2, 14.971], [1.983, 8.589, 15.007], [2.001, 10.051, 13.04], [3.994, 0.086, 1.081], [3.994, 1.58, 3.013], [5.994, 2.988, 3.041], [5.994, 4.372, 1.045], [3.995, 0.157, 5.008], [3.996, 1.57, 7.005], [5.995, 2.979, 7.041], [5.995, 4.392, 5.042], [3.996, 0.157, 8.997], [3.997, 1.576, 10.984], [5.994, 2.99, 11.055], [5.996, 4.392, 9.041], [3.998, 0.159, 12.962], [4.001, 1.54, 14.941], [6.026, 2.864, 15.007], [6.004, 4.395, 13.077], [3.997, 5.742, 1.063], [3.998, 7.234, 3.005], [5.994, 8.646, 3.062], [5.992, 10.022, 1.071], [3.996, 5.806, 5.005], [3.997, 7.22, 7.01], [5.995, 8.633, 7.039], [5.994, 10.05, 5.052], [3.997, 5.802, 9.006], [3.999, 7.203, 11.01], [5.993, 8.62, 11.019], [5.994, 10.047, 9.031], [4.001, 5.823, 13.033], [4.006, 7.24, 15.016], [6.018, 8.606, 14.953], [5.998, 10.056, 12.997], [0.031, -0.036, 16.995], [0.0, 1.326, 18.937], [1.977, 2.624, 18.984], [2.002, 3.971, 17.051], [0.026, -0.075, 21.053], [0.021, 1.099, 23.295], [1.973, 2.679, 23.157], [1.982, 3.907, 20.942], [0.018, 5.565, 16.969], [0.11, 6.987, 19.058], [1.97, 8.367, 18.999], [1.884, 9.765, 17.074], [0.013, 5.474, 21.059], [0.002, 6.817, 23.187], [1.978, 8.393, 23.174], [1.986, 9.643, 20.954], [3.959, -0.035, 16.973], [3.997, 1.428, 19.044], [6.016, 2.633, 18.994], [5.996, 3.998, 17.073], [3.961, -0.103, 21.038], [3.99, 1.198, 23.179], [6.031, 2.662, 23.158], [6.004, 3.937, 20.945], [3.984, 5.57, 16.989], [3.872, 7.022, 19.063], [6.002, 8.363, 18.969], [6.108, 9.872, 16.927], [3.976, 5.465, 21.053], [3.991, 6.852, 23.176], [6.01, 8.375, 23.179], [5.996, 9.74, 21.066], [0.024, -0.122, 25.294], [-0.001, 1.324, 27.158], [1.976, 2.623, 27.24], [2.001, 3.948, 25.335], [0.021, -0.077, 29.281], [0.002, 1.227, 31.484], [1.994, 2.812, 31.493], [1.983, 3.895, 29.194], [0.016, 5.487, 25.326], [0.11, 6.991, 27.34], [1.97, 8.382, 27.263], [1.88, 9.736, 25.349], [0.018, 5.46, 29.346], [0.004, 6.852, 31.486], [2.003, 8.449, 31.444], [1.992, 9.658, 29.204], [3.963, -0.119, 25.319], [3.998, 1.419, 27.32], [6.016, 2.638, 27.23], [5.991, 3.978, 25.33], [3.964, -0.085, 29.351], [3.992, 1.239, 31.524], [5.997, 2.815, 31.452], [5.999, 3.948, 29.166], [3.98, 5.497, 25.304], [3.87, 7.028, 27.304], [6.001, 8.377, 27.271], [6.106, 9.844, 25.235], [3.968, 5.452, 29.294], [3.989, 6.833, 31.458], [5.987, 8.425, 31.519], [5.991, 9.746, 29.368]]}, "run_times": ["r²SCAN+rVV10 relaxation of a strained layer in VASP, 2 runs (4 to 32 atoms): 31 to 2,266 s each on 16 vCPUs (AMD EPYC).", "r²SCAN and HSE06 levels of a strained layer in VASP, 2 runs (4 to 32 atoms): 118 to 1,295 s each on 16 vCPUs (AMD EPYC).", "r²SCAN levels of a strained layer, without and with spin–orbit coupling, in VASP, 2 runs (4 to 32 atoms): 30 to 2,402 s each on 16 vCPUs (AMD EPYC).", "r²SCAN relaxation of the superlattice in VASP (128 atoms): 4,041 s on 60 vCPUs (AMD EPYC)."]}